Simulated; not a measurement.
{"formula": "YAl", "space_group": "Cmcm", "property": "orbital make-up of the electronic states", "method": {"name": "r²SCAN, with Löwdin's projections of the states", "program": "our DFT code", "known_error": "In our tests on 61 crystals, our DFT code and VASP agreed within 0.05 eV on a centre and 1 point on a share nine times in ten, but another choice of orbitals often changes a share by 10 to 60% of itself, and typically moves a centre by 0.1 eV, or by 0.3 for an early metal's d and 0.7 for a metal's p."}, "notes": ["Our DFT code projects the states on free atoms' orbitals, made orthogonal by Löwdin's method, and our own script averages over energy, so counts and shares are approximate.", "A shell's centre is the mean energy of the middle 80% of its filled states, over all its element's atoms, and its marks are the means around their 10% and 90% points. Its count includes its share of the bonds, so a formally empty shell has one too.", "Energies are from the Fermi level, and states are counted down to −17 eV. A shell may have gaps between its marks, so its centre is a mean and needn't be a level. Weight in a distant band can pull a mark far out, and the centre too.", "Densities of states are of both spins, and are converged to about 5%, except beside narrow peaks and in dips. Those at the Fermi level are averaged over about 0.1 eV, so beside a steep edge they take in its tail.", "The rest of the states lies in shells that aren't named, such as most elements' outer s, or in no orbital, as between the atoms. Most metals' empty p shells aren't projected on, so their neighbours' counts and shares take in part of that weight.", "The d shell of Y is wide enough to take in part of the neighbours' states, so its weight in the filled states and at the Fermi level can be too high."], "caution": "The crystal's structure or ground state is in some doubt; see the notes after the results.", "structure": {"cell": {"a": 4.372, "b": 11.16, "c": 4.193}, "sites": [["Y", "4c", 0, 0.1407, 0.25], ["Al", "4c", 0, 0.4287, 0.25]], "relaxed_in": "r²SCAN", "starting_structure": "a calculated one from the Materials Project"}, "values": {"filled_shells": {"Y 4d": {"electrons_per_atom": 1.9, "centre_eV": -1.31, "lower_mark_eV": -4.4, "upper_mark_eV": -0.2}, "Al 3p": {"electrons_per_atom": 2.5, "centre_eV": -1.68, "lower_mark_eV": -4.7, "upper_mark_eV": -0.4}}, "states_at_the_fermi_level_per_eV_per_atom": 0.64, "mean_states_per_eV_per_atom_in_ranges_from_the_fermi_level": {"−1.5 to 0 eV": 0.92, "−0.3 to 0 eV": 0.8, "0 to 0.3 eV": 0.61, "0 to 1.5 eV": 0.61}, "shares_at_the_fermi_level_percent": {"Y 4d": 69, "Al 3p": 26, "the rest": 5}, "states_at_the_fermi_level_per_eV_per_atom_of_its_element": {"Y 4d": 0.89, "Al 3p": 0.34}}, "ground_state": {"method": "r²SCAN", "program": "our DFT code", "energy_above_hull_meV_per_atom": 9, "magnetic_order": "ferromagnetic"}, "notes_on_the_results": {"notes": ["Within 1.5 eV of the Fermi level the density of states, per eV and atom and averaged over about 0.1 eV, is highest (1.30) at −0.55 eV. It stays above half of that from −1.08 to −0.03 eV. Within 1.5 eV of the Fermi level it is lowest (0.42) at the upper end of that range.", "The remaining notes are on the crystal's structure and ground state.", "The crystal lies 9 meV per atom above another structure of this formula, one built by analogy with a form of TbAl, in space group Pbcm.", "DFT often gives a metal weak moments that the real one lacks, so this one's may not be real."]}, "run_times": {"this_property": ["Our DFT code, r²SCAN single point with density of states (4 atoms, 9×9×9 k-mesh, 16×16×16 k-mesh for the density of states, spin-polarised): 20 s on 16 vCPUs (AMD EPYC)."]}}